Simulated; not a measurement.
{"formula": "Pr2CoPtO6", "space_group": "P2_1/c", "property": "orbital make-up of the electronic states", "method": {"name": "r²SCAN+U (U = 2.3 eV on Co), with Löwdin's projections of the states", "program": "our DFT code", "known_error": "In our tests on eleven compounds of Cr to Ni, VASP's U, which acts on other orbitals than our DFT code's, gave the d states 1 to 9 points more of the valence edge, in one made the lowest empty state another band's, and moved the d states' centre up by up to 0.4 eV and the anion's p down by up to 0.6 in the five where those were compared, while another choice of orbitals often changes a share by 10 to 60% of itself."}, "notes": ["Our DFT code projects the states on free atoms' orbitals, made orthogonal by Löwdin's method, and our own script averages over energy, so counts and shares are approximate.", "A shell's centre is the mean energy of the middle 80% of its filled states, over all its element's atoms, and its marks are the means around their 10% and 90% points. Its count includes its share of the bonds, so a formally empty shell has one too.", "What a shell has below the lowest energy that is counted, as in the 2s bands of N, O and F, is left out, so its count can be short.", "Energies are from the valence-band top, and states are counted down to −12 eV. A shell may have gaps between its marks, so its centre is a mean and needn't be a level. Weight in a distant band can pull a mark far out, and the centre too.", "The U lowers the filled states of the shell that it acts on and raises the empty ones, so these figures depend on its size.", "The shares of the highest filled and the lowest empty state are means over any states that are degenerate with them. Those within 0.3 eV can differ, since a flatter band nearby can outweigh that state.", "The rest of the states lies in shells that aren't named, such as most elements' outer s, or in no orbital, as between the atoms. Most metals' empty p shells aren't projected on, so their neighbours' counts and shares take in part of that weight.", "The d shell of Pr is wide enough to take in part of the neighbours' states, so its weight in the filled states can be too high.", "These states are calculated without spin–orbit coupling, which would split Pt 5d.", "The remaining notes are on the crystal's structure and ground state.", "Pr is calculated as trivalent, with its 4f electrons held in the core, so their moment and levels are left out. Its PAW file is pslibrary's, regenerated with an added f projector that was set by agreement with VASP.", "Pr's filled 4f level can really lie above the anions' bands, and narrow the gap greatly.", "VASP's runs for spin–orbit coupling didn't start from the ground state's filling of the orbitals, and with a U they may have ended in others.", "In our tests on oxides, the gap in r²SCAN with a U missed measured ones by 0.5 eV on average, and was about as often too wide as too narrow.", "The ground state's values with spin–orbit coupling are our DFT code's without it, plus the changes that VASP finds in r²SCAN+U, since our DFT code can't add it with our PAW files that hold 4f electrons in the core.", "r²SCAN+U can choose the wrong magnetic order, or give one to a crystal that really has none."], "caution": "The crystal's structure or ground state is in some doubt; see the notes after the results.", "values": {"filled_shells": {"Pr 5d": {"electrons_per_atom": 1.2, "centre_eV": -3.62, "lower_mark_eV": -5.9, "upper_mark_eV": -1.2}, "Co 3d": {"electrons_per_atom": 7.2, "centre_eV": -2.93, "lower_mark_eV": -5.6, "upper_mark_eV": -0.6}, "Pt 5d": {"electrons_per_atom": 7.7, "centre_eV": -3.75, "lower_mark_eV": -6.3, "upper_mark_eV": -0.4}, "O 2p": {"electrons_per_atom": 4.9, "centre_eV": -3.19, "lower_mark_eV": -5.9, "upper_mark_eV": -0.9}}, "shares_within_0.3_eV_of_the_valence_band_top_percent": {"O 2p": 49, "Pt 5d": 29, "Co 3d": 18, "Pr 5d": 3, "the rest": 2}, "shares_within_0.3_eV_of_the_conduction_band_bottom_percent": {"Pt 5d": 43, "O 2p": 31, "Co 3d": 8, "Pr 5d": 5, "the rest": 13}, "shares_of_the_highest_filled_state_percent": {"O 2p": 51, "Co 3d": 24, "Pt 5d": 22, "Pr 5d": 1, "the rest": 2}, "shares_of_the_lowest_empty_state_percent": {"Pt 5d": 45, "O 2p": 31, "Pr 5d": 5, "Co 3d": 3, "the rest": 17}}, "structure": {"cell": {"a": 5.492, "b": 5.784, "c": 9.585, "beta": 124.94}, "sites": [["Pr", "4e", 0.2671, 0.0617, 0.7501], ["Co", "2a", 0, 0, 0], ["Pt", "2d", 0.5, 0, 0.5], ["O", "4e", 0.1574, 0.0275, 0.2515], ["O", "4e", 0.2492, 0.6983, 0.0478], ["O", "4e", 0.3561, 0.2073, 0.0502]], "relaxed_in": "r²SCAN+U (U = 2.3 eV on Co)", "starting_structure": "a calculated one from the Open Quantum Materials Database"}, "ground_state": {"method": "r²SCAN+U", "program": "our DFT code", "energy_above_hull_meV_per_atom": 0, "magnetic_order_without_4f_moments": "antiferromagnetic"}, "notes_on_the_results": {"notes": ["The remaining notes are on the crystal's structure and ground state.", "The electrons with a U may settle in several states, and this is the lowest that a search found in this cell."]}, "run_times": {"this_property": ["Our DFT code, r²SCAN+U single point with density of states (40 atoms, 45 k-points, 360-point k-mesh for the density of states, spin-polarised): 3.6 min on 16 vCPUs (AMD EPYC)."]}}